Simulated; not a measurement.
{"formula": "MnTeO2", "space_group": "R-3m", "property": "electric field gradients and quadrupole couplings", "method": {"name": "r²SCAN+U (U = 1.7 eV on Mn)", "program": "dft", "known_error": "In our tests on 74 crystals, none a known magnet or with a U, 83 quadrupole couplings lay typically 10% from the measured ones, but small ones can be far off, and in four salts with nearly degenerate d orbitals Fe's Mössbauer splittings were mostly 1.6 to 3 times too large."}, "notes": ["The gradients are for atoms at rest. Vzz is the tensor's principal value of largest size. A coupling is the size of eQVzz/h, for the isotope's tabulated quadrupole moment Q (Stone, IAEA, INDC(NDS)-0833, 2021).", "Spin–orbit coupling is left out, which can move the gradients at and beside Te. In our tests it moved some heavy elements' by next to nothing, and Bi's in Bi₂Se₃ by over half.", "The gradients are those of the magnetic state, whose order, uneven filling of the orbitals or slight distortion can give a site a gradient or an asymmetry that the structure's symmetry forbids. Where it makes a site's atoms differ, the largest is given. An NQR line leaves out the hyperfine field of that order, which would split it.", "The remaining notes are on the crystal's structure and ground state.", "r²SCAN+U can choose the wrong magnetic order, or give one to a crystal that really has none."], "caution": "Some of these results are doubtful; see the notes after them.", "values": {"sites": {"Mn": {"Vzz_1e21_V_per_m2": 2.28, "asymmetry": 0.07, "Vzz_axis": "along c", "isotope": "55Mn", "quadrupole_coupling_size_MHz": 18.2, "highest_NQR_line_MHz": 5.45}, "Te": {"Vzz_1e21_V_per_m2": 44.5, "asymmetry": 0.01}, "O": {"Vzz_1e21_V_per_m2": 4.28, "asymmetry": 0.01, "isotope": "17O", "quadrupole_coupling_size_MHz": 2.65, "highest_NQR_line_MHz": 0.794}}}, "structure": {"cell": {"a": 3.25, "c": 19.064}, "sites": [["Mn", "3a", 0, 0, 0], ["Te", "3b", 0, 0, 0.5], ["O", "6c", 0, 0, 0.3904]], "relaxed_in": "r²SCAN+U (U = 1.7 eV on Mn)", "starting_structure": "a calculated one from the Alexandria database"}, "ground_state": {"method": "r²SCAN+U", "program": "dft", "energy_above_hull_meV_per_atom": 190, "magnetic_order": "antiferromagnetic", "kind_of_order_is_decided_in_this_method": false}, "notes_on_the_results": {"notes": ["By Löwdin's projections, Mn's d orbitals hold 5.16 electrons, and dxy + dx²−y² − (dxz + dyz)/2 − dz² is +0.01, with z along the axis of Vzz. These counts move charge from anions to cations, so they compare only between sites with like neighbours, and to about 0.03 electron. A positive imbalance makes Vzz more positive, but uneven p orbitals, which aren't counted, often outweigh it.", "At Te and O, a coarser mesh of k-points may change the gradient by up to a quarter, or by 0.04 × 10²¹ V/m² where it is small.", "The remaining notes are on the crystal's structure and ground state.", "The magnetic order is undecided, since the lowest states are too close to rank with confidence.", "In its magnetic order, a distortion strains the crystal by up to 0.7%, which is averaged out in the structure that is given.", "The electrons with a U may settle in several states, and this is the lowest that a search found in this cell.", "The crystal comes out as a metal with its U, which suits insulators: a U favours moments, and an order of charges or orbitals that would open a gap can be missed."]}, "run_times": {"this_property": ["r²SCAN+U single point with electric field gradients, 2 runs (8 atoms, spin-polarised): 1.7 min (1,600 k-points) and 3.0 min (3,600 k-points) on 16 vCPUs (Intel Xeon).", "r²SCAN+U single point (8 atoms, 2,000 k-points, spin-polarised): 2.6 min on 16 vCPUs (Intel Xeon).", "Together these used 2.0 vCPU-hours."]}}